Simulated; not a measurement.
{"formula": "NaPO3NH3", "space_group": "P6_3", "property": "point defect", "of": {"defect": "interstitial H"}, "method": {"name": "r²SCAN supercell at one k-point, searched from several starting structures in PBEsol, corrected for its size, and set against HSE06's band edges", "program": "VASP 6.6.1, with our DFT code for the band edges and the permittivity, and pydefect 0.10.1 for the correction", "known_error": "Hydrogen's levels were 0.07 eV from measured ones on average in eight semiconductors, though in wide gaps it came out deep where a shallow state is also seen; formation energies were 0.5 eV off for Schottky and Frenkel pairs, nearly all in halides, and a like calculation of neutral oxygen vacancies was 0.8 eV off."}, "notes": ["At a charge of −1 this H may instead take a proton from one of the host's N–H bonds and form H₂, as it did in several other hosts in our runs in r²SCAN. The search can miss that form, and it may well be the lower one here. The energy at −1 would then be too high, and so would the level at which that charge sets in, perhaps by about 5% of the band gap.", "Charges from +1 to −1 were calculated, in a supercell of 108 atoms whose images lie 9.9 Å apart. There, at one mean-value k-point, away from Γ, VASP relaxed eleven defect structures with PBEsol, and then, with r²SCAN, the best at each charge that the defect held. A relaxation stops, often at its first step in the second functional, once it is predicted to gain under 4 meV more in the first or 8 meV in the second, and that gain is counted. One that runs out of steps may have up to 50 meV left. The size correction (after Kumagai and Oba) uses a static permittivity of 4.4 to 5.6 by axis.", "Only its likeliest places were calculated, so a lower one may have been missed. Only the nearest neighbours are listed, so longer bonds may be left out. HSE06 often makes so wide a gap too narrow, by a few tenths of an eV or, in the widest, by over 2 eV, so levels may lie further from one edge or both than is given, and one just inside the true gap may be missed. The edges' error also passes into the formation energies of charged states, and of those with a shallow or localised carrier.", "The remaining notes are on the crystal's structure and ground state.", "The gap in r²SCAN is typically 20 to 30% too narrow, by our tests."], "structure": {"cell": {"a": 5.743, "c": 5.995}, "sites": [["Na", "2a", 0, 0, 0], ["P", "2b", "1/3", "2/3", 0.1901], ["O", "6c", 0.1495, 0.3739, 0.2485], ["N", "2b", "1/3", "2/3", 0.8923], ["H", "6c", 0.1549, 0.6473, 0.8314]], "relaxed_in": "r²SCAN", "starting_structure": "a calculated one from the Materials Project"}, "values": {"host_band_gap_eV": 7.06, "stable_charges": [1, -1], "transition_levels": [{"charges": "+1/-1", "above_valence_band_eV": 4.1, "below_conduction_band_eV": 2.96}], "formation_energy_with_fermi_level_at_valence_band_top_eV": {"+1": -2.12, "0": 2.78, "-1": 6.09}, "formation_energy_with_fermi_level_in_mid_gap_eV": 1.41, "growth_for_these_energies": {"chemical_potentials_from_elements_at_0_K_eV": {"H": -0.25}, "in_equilibrium_with": ["N₂ gas at 1000 K and 1 bar", "solid NaPO₃ from the Materials Project"]}}, "ground_state": {"method": "r²SCAN", "program": "our DFT code", "energy_above_hull_meV_per_atom": 0, "magnetic_order": "none"}, "notes_on_the_results": {"notes": ["Aligned by the mean electrostatic potential, HSE06's valence-band top lies 0.81 eV below r²SCAN's, and its conduction-band bottom 0.35 eV above r²SCAN's, whose gap is 5.90 eV with the supercell's settings. Unless it is said below, a deep level stays put while those edges move, so its depth changes by that edge's shift.", "The level (+1/−1) takes more than one electron at once (negative U), and there the charge 0 lies 0.79 eV higher.", "At a charge of +1, it has 1 O at 1.04 Å. At a charge of −1, it has 1 P at 1.42 Å.", "By these energies the crystal can't form from H₂, N₂ and O₂ at 1000 K and 1 bar (−0.71 eV for H, −1.03 eV for N and −1.10 eV for O), so the growth that needs the least of those gases is taken, whether or not it is the best. From H₂ gas at 1000 K and 1 bar, whatever else that would form, H⁺ costs −1.66 eV with the Fermi level at the valence-band top.", "Steam and hydrogen's other gaseous compounds are counted only as solids at 0 K, so in a crystal that hydrogen reduces easily the true formation energy is higher. With the Fermi level less than 2.12 eV above the valence-band top, or less than 0.98 eV below the conduction-band bottom, its energy is below zero, so it would form until it had pushed the Fermi level back."]}, "run_times": {"this_property": ["Our DFT code, r²SCAN single point (18 atoms, 4×4×4 k-mesh): 7 s on 4 vCPUs (AMD EPYC).", "Our DFT code, HSE06 single point (18 atoms, 4×4×4 k-mesh): 22 s on 16 vCPUs (AMD EPYC).", "Our DFT code, r²SCAN single point with band energies (18 atoms, 5×5×5 k-mesh, bands at 4 k-points): 12 s on 4 vCPUs (AMD EPYC).", "Our DFT code, r²SCAN DFPT Γ-point phonons, permittivity and Born charges with their ground state (18 atoms, 4×4×4 k-mesh, further k-points of its own for the field's response): 21 s on 16 vCPUs (AMD EPYC).", "pydefect, finite-size charge corrections, 11 runs: 2 to 3 s each on 4 vCPUs, summing to 26 s.", "Its runs, timed or not, include those on the perfect crystal, and any on an element, but not those behind its hull of competing phases."]}}